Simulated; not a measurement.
{"formula": "Y2I3", "space_group": "C2/m", "property": "relaxed structure and formation energy", "method": {"name": "r²SCAN+rVV10", "program": "our DFT code", "known_error": "On crystals of molecules or chains in our tests, it missed measured formation enthalpies by 0.07 eV per atom and volumes by 3% on average. Its competing phases and elements may have used any of our builds. Put on one zero, their energies agreed within 0.13 meV per atom in nine of ten, but about one magnetic run in fifty ended in another state."}, "notes": ["The values with spin–orbit coupling rest on a further run, with no atom moved. All the others leave it out. In our tests on six compounds, our DFT code and VASP differed by 0.01 eV per atom on average in the coupling's effect on the formation energy.", "The hull is built from a list of measured and predicted phases of these elements, in the same method. Most of those were relaxed by a learned potential and then loosely by DFT, which in a few left the potential's cell as it was.", "In our tests the cohesive energies of 22 transition metals missed by 0.4 eV per atom on average, and a compound carries its elements' errors in proportion.", "A label such as Y1 counts that element's sites, in the structure's order.", "The formation energy is relative to hcp Y (ferromagnetic in r²SCAN+rVV10, unlike the real metal; the moments lower that metal by about 40 meV per Y atom) and solid I₂."], "caution": "Some of these results are doubtful; see the notes after them.", "values": {"formation_energy_eV_per_atom": -1.317, "energy_above_hull_meV_per_atom": 27, "cohesive_energy_eV_per_atom": 3.93, "band_gap_eV": 0.64, "gap_is_direct": false, "least_direct_gap_eV": 0.81, "density_g_per_cm3": 4.79, "volume_Å3_per_atom": 38.72, "magnetic_order": "none", "formation_energy_with_spin_orbit_eV_per_atom": -1.301, "band_gap_with_spin_orbit_eV": 0.63, "least_direct_gap_with_spin_orbit_eV": 0.81, "dimensions_of_bonding": 1, "is_polar": false, "nearest_neighbours_Å": {"Y–I": 3.02}, "neighbours": {"Y1": "4 I (2 at 3.15 and 2 at 3.16 Å) and 5 Y (1 at 3.33, 2 at 3.69 and 2 at 3.70 Å)", "Y2": "4 I (1 at 3.02, 2 at 3.03 and 1 at 3.04 Å) and 4 Y (2 at 3.69 and 2 at 3.70 Å)", "I1": "2 Y at 3.03 Å (84° apart)", "I2": "3 Y (1 at 3.04 and 2 at 3.16 Å)", "I3": "3 Y (1 at 3.02 and 2 at 3.15 Å)"}, "lowest_mixture_of_other_formulas": [{"formula": "YI2", "space_group": "R3m", "share_of_atoms": 0.9, "formation_energy_eV_per_atom": -1.493, "structure_is_from": "Alexandria"}, {"formula": "Y", "share_of_atoms": 0.1}], "energy_above_that_mixture_meV_per_atom": 27}, "structure": {"cell": {"a": 18.617, "b": 4.067, "c": 10.879, "beta": 109.92}, "sites": [["Y", "4i", 0.0805, 0, 0.4649], ["Y", "4i", 0.4212, 0, 0.252], ["I", "4i", 0.1438, 0, 0.964], ["I", "4i", 0.294, 0, 0.3678], ["I", "4i", 0.4179, 0, 0.7546]], "relaxed_in": "r²SCAN+rVV10", "before_relaxation": {"source": "a calculated one from the Alexandria database", "space_group": "C2/m", "cell": {"a": 20.593, "b": 4.08, "c": 11.38, "beta": 111.71}, "sites": [["Y", "4i", 0.0731, 0, 0.4698], ["Y", "4i", 0.4262, 0, 0.2571], ["I", "4i", 0.1371, 0, 0.954], ["I", "4i", 0.3107, 0, 0.3656], ["I", "4i", 0.4254, 0, 0.7422]]}}, "notes_on_the_results": {"notes": ["DFT reaches this structure both by itself and after a learned potential has taken the relaxation's first steps. No distortion of lower symmetry was looked for, except any that an order of spins or orbitals brings, so the crystal may be unstable against one.", "With a gap as narrow as this crystal's, r²SCAN+rVV10 can put the wrong valley lowest, as it does in Ge.", "Through its 4 I, Y1 shares edges with 2 Y, and corners with 4 Y (Y–I–Y 73°). Through its 4 I, Y2 shares corners with 6 Y (Y–I–Y 73 to 84°).", "The strongest bonds, judged by their lengths, form chains, and the shortest contact between those is I–I at 4.15 Å.", "Another structure of this formula, one built by analogy with a form of Y₂Br₃, in space group C2/m too but with its atoms arranged differently, lies 16 meV per atom above the crystal.", "No moments survive from a start with parallel spins.", "The band gap is indirect, from a point near k = (0, 0.19, 0) to a point near k = (0, 0.44, 0.5). The least direct gap lies at a point near k = (0, 0.44, 0.5). Here k is in the reciprocal axes of the conventional cell.", "At its size, the gap in r²SCAN+rVV10 is typically 20 to 40% too narrow, by our tests, and can be under half the real one."]}, "run_times": {"relaxation_and_ground_state": ["The learned potential PET-MAD, first guess at the structure, which DFT may not use (10 atoms): 13 s on 4 vCPUs (Intel Xeon).", "Our DFT code, r²SCAN+rVV10 single point, 3 runs (10 atoms): from 9 s (36 k-points) to 15 s (24 k-points, spin-polarised) on 4 vCPUs (AMD EPYC), summing to 37 s.", "Our DFT code, r²SCAN+rVV10 single point, 2 runs (10 atoms, 120 k-points): 7 to 10 s each on 16 vCPUs (AMD EPYC).", "Our DFT code, r²SCAN+rVV10 relaxation, 4 runs (10 atoms): from 8 s (24 k-points, 5 steps) to 10 s (60 k-points, 7 steps) on 16 vCPUs (AMD EPYC), summing to 34 s.", "Our DFT code, r²SCAN+rVV10 single point with band energies, 2 runs (10 atoms, 60 k-points): 7 s (bands at 37 k-points) and 12 s (bands at 116 k-points) on 16 vCPUs (AMD EPYC).", "Our DFT code, r²SCAN+rVV10 single point with band energies (10 atoms, 60 k-points, bands at 15 k-points): 12 s on 4 vCPUs (AMD EPYC).", "Our DFT code, r²SCAN+rVV10+SOC single point with band energies (10 atoms, 36 k-points, bands at 13 k-points): 13 s on 16 vCPUs (AMD EPYC).", "Together these used 26 vCPU-minutes."]}}